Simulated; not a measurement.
{"formula": "Y2CrO6", "space_group": "C2/c", "property": "Bader charges", "method": {"name": "r²SCAN, with Bader's analysis of the density", "program": "our DFT code", "known_error": "In our tests on over 100 crystals, our DFT code's and VASP's mean charges of an element differed by 0.01 e in the median, and by about 0.3 e at most, in perchlorates, where our DFT code's match a calculation with all the electrons."}, "notes": ["Sites are numbered by element in the order of the structure's list, and are given only where an element's atoms differ by 0.05 e or more.", "A Bader charge is not an oxidation state: in a salt it's usually smaller, and in an alloy it also counts how the atoms share the space.", "Our own script averages the atoms' charges, and gives any maximum of the density on a bond between two like atoms of a non-metal or metalloid to those atoms.", "The remaining notes are on the crystal's structure and ground state.", "The gap in r²SCAN is typically 20 to 30% too narrow, by our tests."], "structure": {"cell": {"a": 13.301, "b": 4.316, "c": 8.108, "beta": 108.49}, "sites": [["Y", "8f", 0.175, 0.0115, 0.0861], ["Cr", "4e", 0, 0.4571, 0.25], ["O", "8f", -0.0007, 0.2299, 0.4126], ["O", "8f", 0.1051, 0.3263, 0.8062], ["O", "8f", 0.2408, 0.4699, 0.6216]], "relaxed_in": "r²SCAN", "starting_structure": "a calculated one from the Open Quantum Materials Database"}, "values": {"mean_charges_e": {"Y": 2.26, "Cr": 2.18, "O": -1.12}, "charges_of_unlike_sites_e": {"O1": -1.0, "O2": -0.96, "O3": -1.4}, "mean_basin_volumes_Å3": {"Y": 12.5, "Cr": 6.7, "O": 13.1}}, "ground_state": {"method": "r²SCAN", "program": "our DFT code", "energy_above_hull_meV_per_atom": 0, "magnetic_order": "none"}, "run_times": {"this_property": ["Our DFT code, r²SCAN single point with Bader charges (18 atoms, 200 k-points): 13 s on 16 vCPUs (AMD EPYC)."]}}